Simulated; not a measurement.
{"formula": "SrCa7Mn5Ti3O23", "space_group": "P1", "property": "magnetic ground state among collinear orders", "method": {"name": "r²SCAN+U (U = 1.7 eV on Mn and 1.4 eV on Ti)", "program": "dft", "known_error": "On oxides and halides with a U in our tests, it told rightly whether a magnet has a net moment or is an antiferromagnet in 158 of 184, missed measured ordered moments by 0.3 μB on average, and gave an order to 10 of 11 that really have none. Its competing phases and elements may have used any of our builds. Put on one zero, their energies agreed within 0.13 meV per atom in nine of ten, but about one magnetic run in fifty ended in another state."}, "notes": ["The moments are spins alone, and a site's is that within a sphere whose radius is about 0.4 of its atom's shortest bond.", "A label such as Mn1 counts that element's sites, in the structure's order.", "The polarisation is averaged over about 0.1 eV."], "caution": "Some of these results are doubtful; see the notes after them.", "values": {"magnetic_order": "ferromagnetic", "kind_of_order_is_decided_in_this_method": true, "net_moment_μB_per_formula_unit": 17.0, "magnetisation_T": 0.45, "site_moments_μB": {"Mn1": 3.26, "Mn2": 3.0, "Mn3": 2.77, "Mn4": 2.78, "Mn5": 2.84, "Ti1": 0.03, "O1": 0.04}, "spin_polarisation_at_fermi_level_percent": 100, "whole_band_gap_of_the_insulating_spin_eV": 2.8, "list_of_orders": [{"order": "parallel spins", "energy_meV_per_magnetic_atom": 0}, {"order": "spins opposed in none of the Mn2–Mn3 pairs at 3.74 Å, none of the Mn2–Mn5 pairs at 3.75 Å, all of the Mn1–Mn2 pairs at 3.75 Å and all of the Mn1–Mn4 pairs at 3.80 Å", "energy_meV_per_magnetic_atom": 6.3}, {"order": "spins opposed in none of the Mn2–Mn3 pairs at 3.74 Å, none of the Mn2–Mn5 pairs at 3.75 Å, none of the Mn1–Mn2 pairs at 3.75 Å and all of the Mn1–Mn4 pairs at 3.80 Å", "energy_meV_per_magnetic_atom": 9.4}, {"order": "spins opposed in all of the Mn2–Mn3 pairs at 3.74 Å, all of the Mn2–Mn5 pairs at 3.75 Å, all of the Mn1–Mn2 pairs at 3.75 Å and all of the Mn1–Mn4 pairs at 3.80 Å", "energy_meV_per_magnetic_atom": 105}]}, "structure": {"cell": {"a": 7.578, "b": 7.592, "c": 7.61, "alpha": 89.83, "beta": 89.72, "gamma": 89.86}, "sites": [["Sr", "1a", -0.001, -0.0003, -0.0017], ["Ca", "1a", 0.4656, 0.5137, 0.9773], ["Ca", "1a", 0.4813, 0.5232, 0.4822], ["Ca", "1a", 0.5092, 0.0003, 0.0079], ["Ca", "1a", 0.5082, 0.9954, 0.5294], ["Ca", "1a", 0.9653, 0.5141, 0.9662], ["Ca", "1a", 0.966, 0.5082, 0.4939], ["Ca", "1a", 0.9903, 0.9865, 0.5162], ["Mn", "1a", 0.2347, 0.2592, 0.7488], ["Mn", "1a", 0.2392, 0.7535, 0.7424], ["Mn", "1a", 0.2397, 0.7556, 0.2515], ["Mn", "1a", 0.7329, 0.2579, 0.7485], ["Mn", "1a", 0.7342, 0.7541, 0.7491], ["Ti", "1a", 0.2299, 0.265, 0.231], ["Ti", "1a", 0.7363, 0.2563, 0.2547], ["Ti", "1a", 0.7391, 0.7532, 0.2468], ["O", "1a", 0.1918, 0.302, 0.0064], ["O", "1a", 0.2028, 0.0104, 0.7423], ["O", "1a", 0.2056, 0.719, 0.9987], ["O", "1a", 0.2099, 0.5049, 0.3067], ["O", "1a", 0.2748, 0.0077, 0.2212], ["O", "1a", 0.2814, 0.7886, 0.4953], ["O", "1a", 0.2798, 0.5036, 0.7111], ["O", "1a", 0.4818, 0.2967, 0.2363], ["O", "1a", 0.4824, 0.2159, 0.7787], ["O", "1a", 0.4863, 0.7902, 0.7843], ["O", "1a", 0.4864, 0.7136, 0.216], ["O", "1a", 0.6962, 0.2886, 0.5071], ["O", "1a", 0.6977, 0.0052, 0.2736], ["O", "1a", 0.7047, 0.506, 0.7849], ["O", "1a", 0.7061, 0.7306, 0.5036], ["O", "1a", 0.761, 0.2313, 0.0017], ["O", "1a", 0.7633, 0.7788, 0.9962], ["O", "1a", 0.7631, 0.0062, 0.7186], ["O", "1a", 0.7861, 0.5047, 0.2308], ["O", "1a", 0.985, 0.2935, 0.713], ["O", "1a", 0.9871, 0.7221, 0.7159], ["O", "1a", 0.9925, 0.791, 0.2814], ["O", "1a", 0.9946, 0.2182, 0.3108]], "relaxed_in": "r²SCAN+U (U = 1.7 eV on Mn and 1.4 eV on Ti)", "starting_structure": "a calculated one from the Alexandria database"}, "ground_state": {"method": "r²SCAN+U", "program": "dft", "energy_above_hull_meV_per_atom": 40}, "notes_on_the_results": {"notes": ["By their coarse meshes of k-points, the list's energies can be several meV off.", "The pairs that O bridges at over 140° are Mn–O–Mn at 3.74 to 3.87 Å (155 to 165°).", "This is the lowest state found from 44 collinear starts. The list's distances and energies, per Mn, are from rougher runs with fewer k-points, on the structure relaxed from parallel spins. The list leaves out further states, from +12.6 up.", "The electrons with a U may settle in several states, and this is the lowest that a search found in this cell.", "The ground state's Fermi level lies about 0.8 eV above a gap of about 0.4 eV, with 1 electron between them for every 39 atoms. It is a half-metal, with its gap in the minority spin.", "The crystal comes out as a metal with its U, which suits insulators: a U favours moments, and an order of charges or orbitals that would open a gap can be missed."]}}